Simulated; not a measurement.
{"formula": "LiGaTe2", "space_group": "I-42d", "property": "relaxed structure and ground state", "method": {"name": "r²SCANh", "program": "dft", "in_general": "The crystal is relaxed with density functional theory in a plane-wave PAW code, using r²SCANh, a hybrid of r²SCAN with a tenth of exact exchange, with spin. DFT starts from a learned potential's guess (PET-MAD or PET-OMat) where that lies near the starting structure, and from the starting structure too where the guess goes far. A few collinear magnetic orders are tried wherever a moment survives, and the relaxation keeps the starting symmetry unless such an order lowers it. All this is at 0 K, for perfectly ordered crystals, without zero-point energy, spin–orbit coupling, a Hubbard U or long-range dispersion forces. Here r²SCAN relaxes each crystal first and searches its magnetic orders. r²SCANh then relaxes it again on a coarser k-mesh, and its energy is corrected to the usual mesh by the change that r²SCAN shows between the two. That leaves an error of about 2 meV per atom in an insulator, and up to 20 in a metal. Where both functionals give a crystal no moments and a gap of over 0.15 eV, and r²SCAN shows that the coarser mesh displaces its structure, that is corrected in the same way.", "caveats": ["Spin–orbit coupling, which is left out, may narrow this gap. In our tests on 257 tellurides, pooled over methods from PBE and r²SCAN to hybrids and G₀W₀, it took 0.2 eV off the gap in the median, and up to 0.6."]}, "values": {"volume_Å3_per_atom": 29.93, "density_g_per_cm3": 4.6, "formation_energy_eV_per_atom": -0.783, "band_gap_eV": 2.6, "least_direct_gap_eV": 2.72, "magnetic_order": "none"}, "structure": {"cell": {"a": 6.37, "c": 11.804}, "sites": [["Li", "4a", 0, 0, 0], ["Ga", "4b", 0, 0, 0.5], ["Te", "8d", 0.2684, 0.25, 0.125]], "relaxed_in": "r²SCANh", "starting_structure": "a calculated one from the Materials Project", "before_relaxation": {"space_group": "I-42d", "cell": {"a": 6.357, "c": 11.859}, "sites": [["Li", "4a", 0, 0, 0], ["Ga", "4b", 0, 0, 0.5], ["Te", "8d", 0.2661, 0.25, 0.125]]}}, "notes_on_the_results": {"notes": ["Relaxed LiGaTe₂: space group I-42d, 8 atoms in the primitive cell, 29.93 Å³ per atom, 4.60 g/cm³", "Neighbours: Li has 4 Te at 2.76 Å [LiTe₄ tetrahedron, angles 107 to 115°]. Ga has 4 Te at 2.62 Å [GaTe₄ tetrahedron]. Te has 2 Ga at 2.62 Å and 2 Li at 2.76 Å.", "Formation energy: −0.783 eV per atom, from bcc Li (space group Im-3m), α-Ga (space group Cmce) and trigonal Te (space group P3_121).", "Magnetism: no moments.", "r²SCAN had relaxed the crystal to 30.04 Å³ per atom.", "Band gap (r²SCANh): 2.60 eV, indirect, from Γ to a point near k = (0, 0, 0.93). The least direct gap is 2.72 eV, at Γ. Spin–orbit coupling, which is left out, may narrow this gap. In our tests on 257 tellurides, pooled over methods from PBE and r²SCAN to hybrids and G₀W₀, it took 0.2 eV off the gap in the median, and up to 0.6. On this structure r²SCAN's gap is 2.09 eV, and its least direct gap is 2.22 eV. Here k is in the reciprocal axes of the conventional cell."]}, "run_times": {"this_calculation": ["r²SCAN single point, 4 runs (8 atoms): from 5 s (3×3×3 k-mesh) to 12 s (36 k-points, spin-polarised) on 4 vCPUs, summing to 36 s.", "r²SCAN relaxation (8 atoms, 36 k-points, 5 steps): 14 s on 4 vCPUs (Intel Xeon Platinum 8488C).", "r²SCANh relaxation (8 atoms, 3×3×3 k-mesh, 4 steps): 20 s on 16 vCPUs (AMD EPYC).", "r²SCAN single point with band energies, 3 runs (8 atoms, 36 k-points): from 5 s (bands at 6 k-points) to 12 s (bands at 49 k-points) on 4 vCPUs (AMD EPYC), summing to 27 s.", "r²SCANh single point with band energies (8 atoms, 75 k-points, bands at 3 k-points): 38 s on 16 vCPUs (AMD EPYC).", "Together these used 21 vCPU-minutes."]}}